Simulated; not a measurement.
{"formula": "Cs2Al2Sb2O7", "space_group": "P-3m1", "property": "lattice thermal conductivity", "of": {"temperature_K": 600}, "method": {"name": "the phonons' Boltzmann equation with three-phonon, four-phonon and isotope scattering, and wave-like tunnelling between branches, on forces from r²SCAN", "program": "The DFT code, phono3py 4.13 and FourPhonon 1.3, with our own scripts for the force constants", "known_error": "In our test of r²SCAN near 300 K on 7 crystals with such strongly damped phonons, it was typically a factor of 1.4 from the measured value, and mostly too low."}, "notes": ["The crystal is taken as perfectly ordered, and any mixing of its elements on one kind of site, as in a solid solution, would usually lower the conductivity, and greatly if their masses differ widely.", "The conductivity is a mean over directions, for the perfect lattice as it is at 0 K, whether or not that survives to this temperature.", "The force constants were fitted to the forces in 88 randomly displaced supercells, with Born charges found by perturbation theory with r²SCAN.", "The strongest bonds set the cubic forces' share, which says little of a loosely held atom.", "The carriers' medians are weighted by the heat that each mode carries, and that of the free path needn't be the product of the other two. These medians follow whichever modes still carry the heat, so more scattering can raise them.", "The carriers' speed along a direction is only its part that way, and the figures that name no direction are of the mean.", "Branches are counted from the lowest at each wavevector.", "The phonons' mesh has 567 wavevectors, and a listed mode's share of the heat is that of all its equivalent wavevectors together. The modes nearest Γ also stand for the longer waves that the mesh misses, so their shares, and those of the lowest frequencies, depend on the mesh. The four-phonon rates are sampled at random, so the lifetime and share of a mode that is scattered mostly that way can be far off.", "Tunnelling between branches is in the conductivity, and is left out of the shares of the heat and of the medians.", "An element's sites are numbered in the order in which the structure lists them.", "Wavevectors q are in the reciprocal axes of the conventional cell.", "The values leave out spin–orbit coupling.", "The remaining notes are on the crystal's structure and ground state.", "The gap in r²SCAN is typically 20 to 30% too narrow, by our tests."], "caution": "Some of these results are doubtful; see the notes after them.", "structure": {"cell": {"a": 5.726, "c": 8.96}, "sites": [["Cs", "2d", "1/3", "2/3", 0.4024], ["Al", "2c", 0, 0, 0.1906], ["Sb", "2d", "1/3", "2/3", 0.8546], ["O", "1a", 0, 0, 0], ["O", "6i", 0.1671, 0.8329, 0.7372]], "relaxed_in": "r²SCAN", "starting_structure": "a calculated one from the Materials Project"}, "values": {"conductivity_W_per_m_K": 1.4, "conductivity_by_axis_W_per_m_K": {"a": 1.8, "b": 1.8, "c": 0.66}, "isotopically_pure_conductivity_W_per_m_K": 1.4, "conductivity_in_100_nm_grains_W_per_m_K": 1.2, "conductivity_by_axis_within_one_100_nm_grain_W_per_m_K": {"a": 1.5, "b": 1.5, "c": 0.6}, "frequency_below_which_heat_is_carried_in_100_nm_grains_cm-1": {"50%": 55, "90%": 324}, "percent_of_heat_by_the_lowest_three_branches_in_100_nm_grains": 48, "lattice_thermal_diffusivity_mm2_per_s": 0.72, "isochoric_heat_capacity_MJ_per_m3_K": 1.95, "heat_carriers": {"median_free_path_nm": 9.2, "median_speed_km_per_s": 2.2, "median_lifetime_ps": 4.7, "percent_of_heat_capacity_that_carries_half_the_heat": 1.1}, "heat_carriers_along_the_best_direction": {"median_speed_km_per_s": 1.9, "median_lifetime_ps": 4.7, "percent_of_heat_capacity_that_carries_half_the_heat": 0.64}, "heat_carriers_along_the_worst_direction": {"median_speed_km_per_s": 1.5, "median_lifetime_ps": 4.1, "percent_of_heat_capacity_that_carries_half_the_heat": 0.51}, "frequency_below_which_heat_is_carried_cm-1": {"50%": 43, "90%": 248}, "percent_of_heat_by_frequency_cm-1": {"0 to 100": 79, "100 to 200": 10, "200 to 300": 3, "300 to 400": 3, "400 to 500": 0, "500 to 600": 2, "over 600": 4}, "percent_of_heat_by_branch": {"1": 13, "2": 21, "3": 22, "4": 7, "5": 8, "6": 3, "7 to 39": 27}, "modes_that_carry_the_most_heat": [{"branch": 3, "at": "q = (1/9, 0, 0)", "equivalent_wavevectors": 6, "frequency_cm-1": 39, "speed_km_per_s": 4.7, "lifetime_ps": 12, "percent_of_heat": 7.9}, {"branch": 2, "at": "q = (1/9, 0, 0)", "equivalent_wavevectors": 6, "frequency_cm-1": 22, "speed_km_per_s": 2.6, "lifetime_ps": 26, "percent_of_heat": 5.5}, {"branch": 3, "at": "q = (0, 1/9, 1/7)", "equivalent_wavevectors": 6, "frequency_cm-1": 41, "speed_km_per_s": 4.4, "lifetime_ps": 9.0, "percent_of_heat": 4.2}, {"branch": 3, "at": "q = (1/9, 0, 1/7)", "equivalent_wavevectors": 6, "frequency_cm-1": 39, "speed_km_per_s": 4.3, "lifetime_ps": 9.1, "percent_of_heat": 4.2}, {"branch": 2, "at": "q = (0, 1/9, 1/7)", "equivalent_wavevectors": 6, "frequency_cm-1": 22, "speed_km_per_s": 2.4, "lifetime_ps": 25, "percent_of_heat": 3.5}, {"branch": 2, "at": "q = (1/9, 0, 1/7)", "equivalent_wavevectors": 6, "frequency_cm-1": 25, "speed_km_per_s": 2.5, "lifetime_ps": 15, "percent_of_heat": 2.4}, {"branch": 2, "at": "q = (1/9, 1/9, 1/7)", "equivalent_wavevectors": 12, "frequency_cm-1": 38, "speed_km_per_s": 2.4, "lifetime_ps": 8.1, "percent_of_heat": 1.8}, {"branch": 1, "at": "q = (1/9, 0, 0)", "equivalent_wavevectors": 6, "frequency_cm-1": 13, "speed_km_per_s": 1.8, "lifetime_ps": 15, "percent_of_heat": 1.4}], "heat_capacity_weighted_anharmonic_linewidth_percent_of_frequency": 5.7, "that_linewidth_without_four_phonon_scattering_percent": 3.6, "cubic_forces_at_classical_thermal_displacements_percent_of_harmonic": 25, "four_phonon_percent_of_heat_carrying_phonons_scattering": 20, "tunnelling_percent_of_conductivity": 21}, "ground_state": {"method": "r²SCAN", "program": "dft", "energy_above_hull_meV_per_atom": 0, "magnetic_order": "none"}, "notes_on_the_results": {"notes": ["The conductivity would be 25% higher without four-phonon scattering, and unchanged in the relaxation-time approximation.", "Our own correction for the longest sound waves, which phono3py's mesh samples poorly, gives 11% of the conductivity.", "The grains' walls are taken to scatter every phonon. The conductivity in grains includes 0.30 W/(m K) of tunnelling, which was calculated again with the walls' scattering added to the modes' widths. The values by axis within one grain include tunnelling.", "Tunnelling isn't calculated again for the mean values without four-phonon scattering and with one isotope of each element, but is held at 0.30 W/(m K).", "By the fitted force constants, the lowest optical mode at Γ is 45 cm⁻¹, moving the atoms mostly perpendicular to c, with 58% of its kinetic energy on Sb, 19% on Cs and 16% on O (16% on O2); and the lowest mode of the waves that double the cell, at A, is 26 cm⁻¹, moving the atoms mostly perpendicular to c, with 45% of its kinetic energy on Cs, 38% on Sb and 12% on O (12% on O2). Under 40 cm⁻¹ the fit can be off by tens of cm⁻¹, and can hide a weak instability. A mode can be low because its atoms are heavy, so these shares needn't show which atom is held most loosely.", "At 600 K its phonons are strongly damped. Heat then also shifts their frequencies, which is left out, and can change the value by a third or more.", "A separate calculation of its harmonic spectrum, by frozen waves, found no imaginary mode at its own wavevectors."]}, "run_times": {"this_property": ["Drawing of randomly displaced supercells: 2 s on 4 vCPUs (AMD EPYC).", "r²SCAN single point, 26 runs: from 21 s (39 atoms, 2×2×2 k-mesh) to 33 s (65 atoms, 3 k-points) on 4 vCPUs (AMD EPYC), summing to 11 min.", "r²SCAN single point, 66 runs: from 7 s (52 atoms, 6 k-points) to 15 s (65 atoms, 6 k-points) on 16 vCPUs, summing to 12 min.", "r²SCAN DFPT permittivity and Born charges with their ground state (13 atoms, 48 k-points, further k-points of its own for the field's response): 11 s on 16 vCPUs (AMD EPYC).", "phono3py and FourPhonon, phonon Boltzmann transport with three-phonon scattering and randomly sampled four-phonon processes, after a fit of force constants to given forces (13 atoms, 567 three-phonon q-points): 2.8 min on 16 vCPUs (Intel Xeon).", "Together these used 4.6 vCPU-hours."]}}